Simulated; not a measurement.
{"formula": "K2ZrF6", "space_group": "C2/c", "property": "electric field gradients and quadrupole couplings", "method": {"name": "r²SCAN", "program": "dft", "known_error": "In our tests on 74 crystals, 83 quadrupole couplings of various elements lay typically 10% from the measured ones, and within 25% four times in five, though small ones can be far off."}, "notes": ["The gradients are for atoms at rest. Vzz is the tensor's principal value of largest size. A coupling is the size of eQVzz/h, for the isotope's tabulated quadrupole moment Q (Stone, IAEA, INDC(NDS)-0833, 2021). A site's number counts its element's sites in the structure's order.", "The remaining notes are on the crystal's structure and ground state.", "The gap of a halide in r²SCAN is typically 25 to 35% too narrow, by our tests."], "caution": "Some of these results are doubtful; see the notes after them.", "values": {"sites": {"K": {"Vzz_1e21_V_per_m2": -1.25, "asymmetry": 0.2, "Vzz_axis": "at 73° to its shortest bond (to F)", "isotope": "39K", "quadrupole_coupling_size_MHz": 1.82, "highest_NQR_line_MHz": 0.919}, "Zr": {"Vzz_1e21_V_per_m2": 10.6, "asymmetry": 0.86, "isotope": "91Zr", "quadrupole_coupling_size_MHz": 44.9, "highest_NQR_line_MHz": 12.2}, "F1": {"Vzz_1e21_V_per_m2": 5.27, "asymmetry": 0.87}, "F2": {"Vzz_1e21_V_per_m2": 5.23, "asymmetry": 0.5}, "F3": {"Vzz_1e21_V_per_m2": 4.67, "asymmetry": 0.8}}}, "structure": {"cell": {"a": 6.554, "b": 11.377, "c": 6.937, "beta": 90.96}, "sites": [["K", "8f", 0.0235, 0.157, 0.0031], ["Zr", "4e", 0, 0.4529, 0.25], ["F", "8f", 0.039, 0.4004, 0.9546], ["F", "8f", 0.1909, 0.307, 0.2796], ["F", "8f", 0.209, 0.015, 0.2851]], "relaxed_in": "r²SCAN", "starting_structure": "a measured one from the Crystallography Open Database"}, "ground_state": {"method": "r²SCAN", "program": "dft", "energy_above_hull_meV_per_atom": 0, "magnetic_order": "none"}, "notes_on_the_results": {"notes": ["Where the asymmetry is near 1, Vzz's sign and axis say little."]}, "run_times": {"this_property": ["r²SCAN single point with electric field gradients (18 atoms, 144 k-points): 7 s on 16 vCPUs (AMD EPYC)."]}}